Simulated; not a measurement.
{"title": "HCl breaking the Si–Si back bond of (*Si)₃Si(NH₂), on Si(111), with one H on each top Si atom", "sort": "cleavage of a back bond", "process": "chemical etching, by neutral molecules or atoms in a vacuum, with no ions, light or solvent", "equation": "(*Si)₃Si(NH₂) + HCl(g) → (*Si)₂SiCl(NH₂) + *SiH", "notation": "A star marks an atom that is bound to the rest of the solid, a dot a dangling bond, and (g) one molecule or atom in the gas.", "surface": "Si(111), with one H on each top Si atom. On the reacting Si atom, NH₂ took the place of H.", "molecules": ["HCl, hydrogen chloride"], "series": [{"series": "A molecule breaks one of a surface atom's bonds (the proton's relay: none; the surface: Si(111), with one H on each top Si atom; the site: 1; the bond: to *Si (a back bond); the atom's end groups: (NH₂); the atom's bonds to the solid: 3)", "what_changes": "the etchant", "here": "HCl"}, {"series": "A molecule breaks one of a surface atom's bonds (the etchant: HCl; the proton's relay: none; the surface: Si(111), with one H on each top Si atom; the site: 1; the bond: to *Si (a back bond); the atom's bonds to the solid: 3)", "what_changes": "the atom's end groups", "here": "(NH₂)"}, {"series": "A molecule breaks one of a surface atom's bonds (the etchant: HCl; the proton's relay: none; the atom's end groups: (NH₂); the atom's bonds to the solid: 3; the kind of bond: one to the solid)", "what_changes": "the surface and its site, and where an atom has unlike bonds the one that breaks", "here": "Si(111), with one H on each top Si atom; site 1; (*Si)₃Si(NH₂); bond to *Si (a back bond)"}], "method": {"slab": "The slab was cut from the bulk crystal, with 3 bilayers and an H-capped back. The lowest bilayer and its H are held. For this record DFT relaxed all but the 27 held atoms of the slab's 74 (Si₅₄NH₁₉), in a periodic cell of 11.53 by 11.53 Å at 120° (1.15 nm²) that is 27.5 Å high. The cell's sides and the held atoms' places were set beforehand, with our DFT code, another plane-wave PAW code.", "dft": "Plane-wave PAW DFT in VASP 6.6.1, with a cutoff of 500 eV, a 2×2 mesh of k-points shifted from Γ by 0.5 and 0.5 of a step, Gaussian smearing of 0.01 eV and a dipole correction. Each gas is one molecule in a box, at the same cutoff. The PAW datasets are VASP's Cl_h, H_GW, N_GW_new and Si, whose projectors are applied in real space on slabs. Structures were converged on r²SCAN+rVV10's own forces, to 0.03 eV/Å unless a doubt says otherwise, by our optimiser, in which a learned potential only chooses the next point. A few later relaxations took BFGS steps instead. Each energy is then a single point from a fresh start, with its total moment held at a whole number. Where a closed shell on a slab had orbitals that polarise easily, or a narrow gap, a start with opposed moments was tried too, and a triplet if that won, if the gap was narrow or, in r²SCAN+rVV10, if one atom had filled and empty levels close together. A molecule with a small gap was tried at other total moments. Other methods began from r²SCAN+rVV10's moments, and on a slab kept an open shell's total. The lowest state is given, and that search can miss a lower one. The values in HSE06-D3(BJ), rev-vdW-DF2 and RPBE are such single points on r²SCAN+rVV10's structures, and not those methods' own minima or saddles. RPBE has no dispersion term, so can put a state that dispersion binds, as it does a large adsorbed molecule, far too high. Short launches in RPBE start each run, seed its spins, and print the charges of r²SCAN+rVV10's orbitals, which they then hold still. Their energies and forces, of which VASP can warn, aren't used. HSE06's exact exchange is on VASP's coarser grid (PRECFOCK = Fast), which by an estimate puts about 1% of such cases off by 0.02 to 0.05 eV, or over 10% of a small value.", "search": "Paths were searched with the potential PET-MAD (PET-MAD-S 1.6, learned from r²SCAN without spin), with D3(BJ) added. From 3 choices of reacting atoms it relaxed 111 poses with the bonds half made, tried to climb from 16 of them to saddles, and drove the bonds from 10 other starts, and found 6 paths, repeats included. 4 of the lowest paths were then tried in DFT. The record gives one that runs downhill from the gas if there is one, and otherwise the lowest, preferring those without side reactions. Each saddle has a negative curvature in DFT, and was followed down on both sides. A lower path, or another reaction altogether, may exist. Any barrier between the gas and the path's start wasn't searched for in DFT. Beside those counts, a second search from 34 new starts, with another learned potential, offered DFT two further paths. The path that is given came from it. The lowest product was also sought by a second search, from new starts. Adsorbed forms were then sought again, by 113 relaxations on PET-MAD, this time also keeping those in which a proton passes to a base. Some began on the nearby NH₂ groups, which was only tried for hydrogen halides. DFT relaxed 1 of the new forms.", "clusters": "A value “on a cluster” is the slab's in HSE06-D3(BJ), plus the named method's less HSE06-D3(BJ)'s on H18ClNSi7, which is cut from each structure around the reacting atoms, with H on its 13 cut bonds. A gas is its own cluster. Those runs are PySCF's, all-electron and scalar-relativistic (X2C), with density fitting and no counterpoise correction. The functionals are in x2c-TZVPPall with added diffuse functions, and the VV10 and rVV10 terms are evaluated on densities that were converged without them. CCSD(T) is on restricted Hartree–Fock orbitals in x2c-TZVPPall, with a frozen core, and without the empty natural orbitals that MP2 and HSE06 hardly fill. MP2 adds those orbitals and the step to x2c-QZVPPall with diffuse functions, without extrapolating. Whatever the cluster leaves out, such as most of a molecule's binding by dispersion, stays the hybrid's. As a test of the cut, the change from r²SCAN+rVV10 to HSE06-D3(BJ) in the barrier differs by 0.02 eV between cluster and slab, or 1% of that value. In six steps of deposition, ωB97M-V's values on a cluster lay a mean 0.07 eV (6%) from its values on the whole slab in our DFT code, mostly binding more, and 0.19 eV (25%) for one adsorption.", "zero_point_terms": "They are harmonic, from the vibrations of 14 atoms at and around the reacting bonds, with all the others held. DFT's are from central differences of 0.03 Å, which soften the turning of an X–H, so that a free H₂'s or HF's reads up to about 200i cm⁻¹. "}, "known_errors": ["Where 17 saddles from the same search were set against experiments, mostly for small molecules on silicon and metals, r²SCAN+rVV10's energy from the gas was off by 0.38 eV on average (70% of their mean size), and too low in 16. Against seven measured activation energies of eliminations from silanes, halodisilanes and germanes in the gas, r²SCAN+rVV10 with zero-point terms was off by 0.18 eV on average (8%), and missed our mark on the changes between like reactions (0.28 eV off, or about 100% of their mean size). On those molecules ωB97M-V (7%) and CCSD(T) (5%) met our marks. The highest step of one atom's removal didn't predict the measured activation energies of eight whole etches of Si and SiO₂, and missed our mark. Three of those, all by halogens or their atoms, had a stage for which no path to a stable product was found, and the other five were off by 0.8 eV on average (about 80%). These checks, and any counts of repeated searches, are from calculations in our DFT code, another code. The quickest 26 of 28 steps that were searched afresh in both codes had the same sort of outcome, though in one a search found only a part of the path. Their r²SCAN+rVV10 barriers and other energies differed by a mean 0.018 eV (under 2%), and by at most 0.05 eV but for two reaction energies (0.13 and 0.28 eV), whose searches probably found different products. The other 2 weren't compared.", "In a random 44 steps with a whole barrier, a harder search from another seed moved that by a mean 0.04 eV (3%), and lowered no highest saddle by over 0.05 eV, but in two it found only a barrier 0.3 or 0.5 eV (5 or 48%) higher. Of eight with a partial or stray path, it lowered one by 1.05 eV (75% of those barriers' mean). Of 11 with no barrier, it gave a saddle in one. ", "Energies are electronic ones, extrapolated to no smearing, with no zero-point, thermal or entropy terms and no spin–orbit coupling. They hold for this slab and coverage, and the slab's size wasn't varied for this case.", "A lower adsorbed form may still lie nearby. "], "doubts": ["Some of these results are doubtful; see the notes after them."], "reacting_bonds": {"mechanism_searched": "The reacting Si atom gains Cl, and the Si atom from which it parts gains H.", "site_and_mechanism": "directly", "bonds_to_form": ["Si46–Cl75", "Si37–H76"], "bonds_to_break": ["Cl75–H76", "Si46–Si37"]}, "outcome": "One saddle was found on the path.", "values": [{"quantity": "barrier", "definition": "The energy of the saddle less that of the path's start.", "eV": {"r²SCAN+rVV10": 1.65, "CCSD(T) on a cluster": 1.84, "HSE06-D3(BJ)": 1.78, "rev-vdW-DF2": 1.55, "RPBE": 1.92, "ωB97M-V on a cluster": 1.78}, "agreement": "The slab's 3 methods with dispersion span 0.23 eV, or 14% of r²SCAN+rVV10's value.", "zero_point_term_to_add_eV": {"r²SCAN+rVV10": -0.08}}, {"quantity": "saddle's energy from the gas", "definition": "The energy of the saddle less that of the reactants apart. It's negative where the saddle lies below the gas's level.", "eV": {"r²SCAN+rVV10": 1.28, "CCSD(T) on a cluster": 1.6, "HSE06-D3(BJ)": 1.39, "rev-vdW-DF2": 1.18, "RPBE": 1.83, "ωB97M-V on a cluster": 1.52}, "agreement": "The slab's 3 methods with dispersion agree on the sign, and span 0.21 eV, or 16% of r²SCAN+rVV10's value. RPBE, without dispersion, has the same sign as r²SCAN+rVV10.", "zero_point_term_to_add_eV": {"r²SCAN+rVV10": -0.01}}, {"quantity": "reverse barrier", "definition": "The energy of the saddle less that of the path's end.", "eV": {"r²SCAN+rVV10": 1.24, "CCSD(T) on a cluster": 1.52, "HSE06-D3(BJ)": 1.3, "rev-vdW-DF2": 1.12, "RPBE": 1.15, "ωB97M-V on a cluster": 1.57}, "agreement": "The slab's 3 methods with dispersion span 0.18 eV, or 15% of r²SCAN+rVV10's value.", "zero_point_term_to_add_eV": {"r²SCAN+rVV10": -0.09}}, {"quantity": "adsorption energy", "definition": "The energy of the path's start less that of the reactants apart. It's negative where the gas binds, before it reacts. Only places near the reacting sites were searched.", "eV": {"r²SCAN+rVV10": -0.36, "CCSD(T) on a cluster": -0.24, "HSE06-D3(BJ)": -0.39, "rev-vdW-DF2": -0.36, "RPBE": -0.09, "ωB97M-V on a cluster": -0.26}, "agreement": "The slab's 3 methods with dispersion agree on the sign, and span 0.03 eV, or 8% of r²SCAN+rVV10's value. RPBE, without dispersion, has the same sign as r²SCAN+rVV10.", "zero_point_term_to_add_eV": {"r²SCAN+rVV10": 0.07}}, {"quantity": "reaction energy", "definition": "The energy of the path's end less that of the reactants apart. It's negative where the step releases energy. The product is the minimum in which this path ends, and may not be the lowest.", "eV": {"r²SCAN+rVV10": 0.04, "CCSD(T) on a cluster": 0.09, "HSE06-D3(BJ)": 0.09, "rev-vdW-DF2": 0.06, "RPBE": 0.69, "ωB97M-V on a cluster": -0.05}, "agreement": "The slab's 3 methods with dispersion agree on the sign, and span 0.05 eV. RPBE, without dispersion, has the same sign as r²SCAN+rVV10. ωB97M-V on a cluster has the opposite sign to r²SCAN+rVV10.", "zero_point_term_to_add_eV": {"r²SCAN+rVV10": 0.08}}, {"quantity": "reaction energy to the lowest product found", "definition": "The same equation's energy, to the lowest product found, which was built from another form of it by exchanging the places of unlike groups on one or two atoms, and relaxed by DFT. No path to that product was calculated. This case's series take this value. Its route or site: directly. In it Si37 is bonded to H76, Si31, Si50 and Si49; Si46 is bonded to N72, Cl75, Si45 and Si43; Cl75 is bonded to Si46; H76 is bonded to Si37.", "eV": {"r²SCAN+rVV10": -0.03, "HSE06-D3(BJ)": 0.02, "rev-vdW-DF2": 0.0, "RPBE": 0.62}, "agreement": "The slab's 3 methods with dispersion lie on both sides of zero, and span 0.05 eV."}], "rate_constants": {"about": "log₁₀ of rates in s⁻¹ over one saddle at one site, by harmonic transition-state theory. Each takes its method's energies, and r²SCAN+rVV10's quantum vibrations of the atoms that the zero-point terms cover, with those under 50 cm⁻¹ raised to that. The spread is that of the methods with dispersion. It isn't the whole error, since tunnelling, other paths, anharmonic motion and the other atoms' entropy are left out. None is given where a barrier is too low for the theory, or from a molecule that the method binds by under 3kT. They haven't been checked against measurements, and aren't rates of growth or etching.", "tables": [{"of": "From the gas over the saddle. It's for a free site and an ideal gas at 1 Torr, and holds while adsorbed molecules mostly desorb again. None is given where they would mostly fill the site.", "rates": [{"celsius": 25, "log10_per_second": {"r²SCAN+rVV10": -19.1, "CCSD(T) on a cluster": -24.5, "HSE06-D3(BJ)": -20.9, "rev-vdW-DF2": -17.4, "RPBE": -28.4, "ωB97M-V on a cluster": -23.0}, "spread_in_decades": 7.1}, {"celsius": 250, "log10_per_second": {"r²SCAN+rVV10": -9.9, "CCSD(T) on a cluster": -12.9, "HSE06-D3(BJ)": -10.9, "rev-vdW-DF2": -8.9, "RPBE": -15.2, "ωB97M-V on a cluster": -12.1}, "spread_in_decades": 4.0}, {"celsius": 600, "log10_per_second": {"r²SCAN+rVV10": -4.9, "CCSD(T) on a cluster": -6.7, "HSE06-D3(BJ)": -5.5, "rev-vdW-DF2": -4.3, "RPBE": -8.0, "ωB97M-V on a cluster": -6.2}, "spread_in_decades": 2.4}]}, {"of": "From the path's start over the saddle. The molecule can desorb instead, so this doesn't rank gases by how readily they react.", "rates": [{"celsius": 25, "log10_per_second": {"r²SCAN+rVV10": -14.3, "CCSD(T) on a cluster": -17.6, "HSE06-D3(BJ)": -16.6, "rev-vdW-DF2": -12.7, "RPBE": null, "ωB97M-V on a cluster": -16.5}, "spread_in_decades": 4.9}, {"celsius": 250, "log10_per_second": {"r²SCAN+rVV10": -2.8, "CCSD(T) on a cluster": -4.7, "HSE06-D3(BJ)": -4.1, "rev-vdW-DF2": -1.8, "RPBE": null, "ωB97M-V on a cluster": -4.0}, "spread_in_decades": 2.9}, {"celsius": 600, "log10_per_second": {"r²SCAN+rVV10": 3.4, "CCSD(T) on a cluster": null, "HSE06-D3(BJ)": 2.6, "rev-vdW-DF2": 4.0, "RPBE": null, "ωB97M-V on a cluster": null}}]}, {"of": "Backwards from the path's end over the saddle.", "rates": [{"celsius": 25, "log10_per_second": {"r²SCAN+rVV10": -6.7, "CCSD(T) on a cluster": -11.3, "HSE06-D3(BJ)": -7.8, "rev-vdW-DF2": -4.7, "RPBE": -5.1, "ωB97M-V on a cluster": -12.2}, "spread_in_decades": 7.5}, {"celsius": 250, "log10_per_second": {"r²SCAN+rVV10": 1.9, "CCSD(T) on a cluster": -0.8, "HSE06-D3(BJ)": 1.3, "rev-vdW-DF2": 3.0, "RPBE": 2.8, "ωB97M-V on a cluster": -1.2}, "spread_in_decades": 4.2}, {"celsius": 600, "log10_per_second": {"r²SCAN+rVV10": 6.5, "CCSD(T) on a cluster": 4.9, "HSE06-D3(BJ)": 6.1, "rev-vdW-DF2": 7.2, "RPBE": 7.0, "ωB97M-V on a cluster": 4.6}, "spread_in_decades": 2.6}]}]}, "states": {"about": "All of these are r²SCAN+rVV10's, unless a key names another method. An atom's number is its place in the cell, and a bonded neighbour is any atom within about 1.3 times the sum of the covalent radii, which at a saddle can be a mere contact. Energies count from the surface before the step, with any arriving gas far away. An imaginary wavenumber is from DFT's curvature along a direction that the optimiser's model gave, so its size is roughly a lower limit. Stiff vibrations are the harmonic ones above 1300 cm⁻¹, of the atoms around the reacting bonds alone. A slab's gap and edges are those of the whole thin slab at its k-points, surface states and underside included, so they aren't the material's own. Those points omit Γ, so they can overstate even the slab's gap, and serve only to compare states. Where a molecule has no bound empty level, its LUMO is a state of its box. The dipole is the whole cell's, and is positive where its positive end is on top. Bader's charges are left out where their basins were doubtful, and on a slab with covalent bonds between like atoms, where their signs can mislead. Hirshfeld's are on another scale, and are usually several times smaller. ", "in_order": [{"state": "the surface before the step", "is": "a minimum", "lengths_Å": {"Si46–Si37": 2.35}, "stiff_vibrations_per_cm": [1563, 2127, 2146, 3514, 3602], "bonded_neighbours_Å": {"Si37": "Si50 2.35, Si46 2.35, Si49 2.35, Si31 2.35", "Si46": "N72 1.73, Si37 2.35, Si45 2.35, Si43 2.36"}, "hirshfeld_charges_e": {"Si37": 0.0, "Si46": 0.14}, "gap_eV": {"r²SCAN+rVV10": 1.43, "HSE06-D3(BJ)": 1.85}, "band_edges_from_the_vacuum_eV": {"r²SCAN+rVV10": {"highest_filled": -4.8, "lowest_empty": -3.37}, "HSE06-D3(BJ)": {"highest_filled": -5.05, "lowest_empty": -3.2}}, "dipole_e_Å": 0.16}, {"state": "the arriving gas", "is": "a molecule of HCl", "lengths_Å": {"Cl75–H76": 1.28}, "stiff_vibrations_per_cm": [2979], "bonded_neighbours_Å": {"Cl75": "H76 1.28", "H76": "Cl75 1.28"}, "hirshfeld_charges_e": {"Cl75": -0.11, "H76": 0.11}, "homo_lumo_gap_eV": {"r²SCAN+rVV10": 7.79, "HSE06-D3(BJ)": 8.3}}, {"state": "the path's start", "is": "a minimum", "energy_eV": -0.36, "lengths_Å": {"Si46–Cl75": 4.21, "Si37–H76": 3.53, "Cl75–H76": 1.37, "Si46–Si37": 2.36}, "stiff_vibrations_per_cm": [1564, 1788, 2175, 2180, 3461, 3539], "bonded_neighbours_Å": {"Si37": "Si50 2.35, Si49 2.35, Si46 2.36, Si31 2.37", "Si46": "N72 1.78, Si45 2.35, Si43 2.35, Si37 2.36", "Cl75": "H76 1.37", "H76": "Cl75 1.37"}, "hirshfeld_charges_e": {"Si37": 0.0, "Si46": 0.14, "Cl75": -0.2, "H76": 0.05}, "gap_eV": {"r²SCAN+rVV10": 1.42, "HSE06-D3(BJ)": 1.84}, "dipole_e_Å": -0.29}, {"state": "the saddle", "is": "a saddle", "energy_eV": 1.28, "lengths_Å": {"Si46–Cl75": 3.03, "Si37–H76": 1.71, "Cl75–H76": 1.93, "Si46–Si37": 2.73}, "angles_deg": {"H76–Cl75–Si46": 33, "Si37–Si46–Cl75": 74, "Cl75–H76–Si37": 145, "Si46–Si37–H76": 38}, "imaginary_wavenumber_per_cm": 483, "stiff_vibrations_per_cm": [1526, 2163, 2214, 3484, 3606], "bonded_neighbours_Å": {"Si37": "H76 1.71, Si50 2.34, Si49 2.36, Si31 2.40, Si46 2.73", "Si46": "N72 1.70, H76 1.75, Si43 2.34, Si45 2.35, Si37 2.73", "Cl75": "none", "H76": "Si37 1.71, Si46 1.75"}, "hirshfeld_charges_e": {"Si37": 0.07, "Si46": 0.19, "Cl75": -0.22, "H76": -0.03}, "gap_eV": {"r²SCAN+rVV10": 1.46, "HSE06-D3(BJ)": 1.88}, "dipole_e_Å": -0.28}, {"state": "the path's end", "is": "a minimum", "energy_eV": 0.04, "lengths_Å": {"Si46–Cl75": 2.1, "Si37–H76": 1.49, "Cl75–H76": 2.72, "Si46–Si37": 3.48}, "stiff_vibrations_per_cm": [1559, 2125, 2165, 2170, 3539, 3635], "bonded_neighbours_Å": {"Si37": "H76 1.49, Si31 2.31, Si50 2.33, Si49 2.33", "Si46": "N72 1.72, Cl75 2.10, Si43 2.38, Si45 2.39", "Cl75": "Si46 2.10", "H76": "Si37 1.49"}, "hirshfeld_charges_e": {"Si37": 0.04, "Si46": 0.23, "Cl75": -0.07, "H76": -0.1}, "gap_eV": {"r²SCAN+rVV10": 1.48, "HSE06-D3(BJ)": 1.9}, "dipole_e_Å": 0.04}]}, "structures": {"about": "Positions in Å of the reacting groups and the atoms that hold them, with the vacuum along +z. The minima and saddles are r²SCAN+rVV10's. The slab is periodic in its plane, so two bonded atoms may be printed a cell apart.", "the path's start": "Si31 5.76 5.54 11.44; Si37 5.76 5.54 13.81; Si43 1.92 5.55 13.74; Si45 3.85 2.21 13.74; Si46 3.82 4.42 14.53; Si49 7.70 4.43 14.54; Si50 5.76 7.78 14.54; N72 3.72 4.37 16.31; Cl75 5.87 5.48 18.05; H76 4.93 4.98 17.19", "the saddle": "Si31 5.73 5.51 11.48; Si37 5.86 5.57 13.87; Si43 1.93 5.61 13.66; Si45 3.85 2.19 13.83; Si46 3.58 4.34 14.73; Si49 7.83 4.47 14.56; Si50 5.76 7.80 14.58; N72 2.97 4.49 16.31; Cl75 5.74 3.53 16.69; H76 5.27 4.56 15.12", "the path's end": "Si31 5.83 5.59 11.31; Si37 5.82 5.58 13.61; Si43 1.85 5.51 13.91; Si45 3.77 2.19 13.90; Si46 3.17 4.06 15.27; Si49 7.65 4.42 14.48; Si50 5.72 7.73 14.49; N72 2.17 3.59 16.59; Cl75 4.72 4.78 16.48; H76 4.54 4.83 13.76"}, "notes_on_the_results": {"doubts": ["Another proposed path, which might be lower, came to nothing in DFT. A fragment took another site first."]}, "run_times": ["relaxations with the learned potential PET-MAD and D3(BJ) (74 atoms): 50 s on 8 vCPUs (Intel Xeon).", "search for the step's paths with the learned potential PET-MAD and D3(BJ) (76 atoms): 1,987 s on 16 vCPUs (AMD EPYC).", "starts for a second search with the learned potential PET-MAD and D3(BJ) (76 atoms): 274 s on 8 vCPUs (AMD EPYC).", "searches for saddles and their ends with a learned potential, and not DFT (76 atoms): 147 s on one shared H100.", "single points on a second search's paths with the learned potential PET-MAD and D3(BJ) (76 atoms): 65 s on 4 vCPUs (AMD EPYC).", "search for the lowest product with the learned potential PET-MAD and D3(BJ) (76 atoms): 137 s on 16 vCPUs (Intel Xeon).", "first guesses at the step's saddles with the learned potential PET-MAD and D3(BJ) (76 atoms): 339 s on 16 vCPUs (AMD EPYC).", "relaxations with a learned potential, and not DFT (76 atoms): 44 s on one shared H100.", "checks of the proposed structures with the learned potential PET-MAD and D3(BJ) (76 atoms): 11 s on 8 vCPUs (AMD EPYC).", "search for adsorbed complexes with the learned potential PET-MAD and D3(BJ) (76 atoms): 202 s on 16 vCPUs (AMD EPYC).", "single points of a molecule or a capped cluster in HSE06-D3(BJ), ωB97M-V, r²SCAN+rVV10, in a triple-zeta basis, in PySCF, 5 runs (2 to 27 atoms): 6 to 769 s each on 8 vCPUs (AMD EPYC, Intel Xeon).", "CCSD(T) of a molecule or a capped cluster in a triple-zeta basis, with MP2 in a quadruple-zeta one, in PySCF, 4 runs (25 to 27 atoms): 816 to 1,625 s each on 16 vCPUs (AMD EPYC, Intel Xeon).", "CCSD(T) of a molecule or a capped cluster in a triple-zeta basis, with MP2 in a quadruple-zeta one, in PySCF (2 atoms): 8 s on 8 vCPUs (AMD EPYC)."]}